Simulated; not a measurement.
{"material": "amorphous Ge₁₄Te₃₆S₂₅Se₂₅", "nominal_atomic_percent": {"Ge": 14.0, "S": 25.0, "Se": 25.0, "Te": 36.0}, "how_its_cells_were_made": "A learned potential (a NEP) cooled 6 melts of about 100 atoms (starting temperature 1200 K) at 0.7 K/ps, under 0.3 GPa, and another, PET-MAD, annealed them. VASP, in r²SCAN+rVV10 without spin, then relaxed each glass's atoms and volume at 0 K. The melts were cooled under a load, which was chosen to bring six trial glasses near their measured densities. So fast a quench leaves more disorder than a real glass has, and the composition may really crystallise or unmix.", "cells": 6, "density": {"method": "The volume that VASP's r²SCAN+rVV10 gave after the learned potential's quench.", "known_error": "It was about 4% under the measured density in 32 chalcogenide glasses and films.", "g_per_cm3": 4.43}, "thermal_conductivity": {"method": "Calculated by the harmonic theory of Allen and Feldman, in r²SCAN+rVV10 without spin, by our plane-wave PAW DFT code. That relaxed each cell's atoms again at its volume, to 0.003 eV/Å, and found its force constants by perturbation theory, at 300 eV and Γ. They were interpolated to 4×4×4 wavevectors, with the long-ranged forces of the Born charges. Those forces are left out in cells 1, 2, 4 and 5, where the filled and empty levels at that k-point, which may be a defect's, lie within 0.5 eV, and the levels there are smeared by 0.05 eV. A mode's diffusivity sums its couplings to the others by the heat flux, and we gave that sum's delta function a Gaussian's standard deviation of 0.36 to 0.39 meV, which is four spacings of the lower half of the modes. The modes have Bose–Einstein statistics, and the structure is frozen at every temperature. Anharmonicity, the long free paths of sound waves, any electrons' heat and a film's interfaces are left out.", "known_error": "It usually reads low, and it failed its check on changes. For about 35 chalcogenide glasses and films at room temperature, it gave a median of about 0.75 of the measured value, and 0.6 to 1.15 for eight in ten. Most bulk selenides read about 0.7, as did Ge₂Sb₂Te₅, the best-measured film, while one laboratory's films and two Te-rich glasses mostly read high. It followed the changes among bulk Ge–Ga–Se glasses, but among like tellurides it did worse than assuming none. Other temperatures are unchecked, and many such glasses soften or crystallise below 600 K.", "numerical_tests": "In tests on about ten chalcogenide cells, another k-point moved the value at 300 K by up to 4%, and the recommended 500 eV by about 1% at most. Leaving out the Born charges' forces lowered it by 2 to 6%. VASP's force constants, with our own sum, gave 7% more in one cell. Twice the atoms moved GeSe₂'s by −1 ± 3%.", "cautions": ["Some of these results are doubtful; see the notes after them."], "at_300_k_w_per_m_k": 0.131, "its_standard_error_over_the_cells": 0.004, "by_cell_at_300_k_w_per_m_k": {"1": 0.12, "2": 0.138, "3": 0.132, "4": 0.143, "5": 0.122, "6": 0.132}, "thermal_diffusivity_at_300_k_mm2_per_s": 0.106, "by_temperature_w_per_m_k": {"100 K": 0.121, "150 K": 0.127, "200 K": 0.129, "250 K": 0.131, "300 K": 0.131, "400 K": 0.132, "500 K": 0.132, "600 K": 0.133}, "notes_on_the_results": {"cautions": ["In cell 4, some interpolated modes away from Γ are imaginary, and are left out."]}}, "minimum_thermal_conductivity": {"method": "Cahill and Pohl's formula, for comparison, with the speeds of sound from Voigt's averages of VASP's r²SCAN+rVV10 elastic constants. For those a learned potential proposed how the ions follow a strain.", "known_error": "It reads high. For about 35 chalcogenides, the value at 300 K was a median 1.3 times the measured one, and 1.1 to 2.1 for eight in ten. Such cells' Young's moduli average about 14% under the measured ones, so the speeds are probably a little low.", "longitudinal_and_transverse_speeds_km_per_s": [2.25, 1.23], "at_300_k_w_per_m_k": 0.26, "at_high_temperature_w_per_m_k": 0.26}, "thermodynamics": {"method": "Our harmonic sums over the same r²SCAN+rVV10 modes of our DFT code, at constant volume.", "known_error": "They weren't checked against measurements. They leave out anharmonicity, expansion, the glass transition and the configurational entropy.", "heat_capacity_j_per_g_k": {"100 K": 0.204, "150 K": 0.241, "200 K": 0.261, "250 K": 0.272, "300 K": 0.279, "400 K": 0.287, "500 K": 0.29, "600 K": 0.293}, "vibrational_entropy_at_300_k_j_per_k_and_mole_of_atoms": 41.8, "zero_point_energy_mev_per_atom": 28.0}, "vibrations": {"method": "Our sums over the same harmonic r²SCAN+rVV10 modes and Allen–Feldman diffusivities of our DFT code, with the cells pooled. A participation ratio is 1 where all atoms share a mode's energy equally.", "known_error": "They weren't checked against measurements. In four cells of various glasses, VASP's wavenumbers agreed within about 5 cm⁻¹ (root mean square). So small a cell describes the lowest band poorly, and overstates a localised mode's participation ratio.", "columns": ["per cent of the modes", "their mean diffusivity in mm²/s", "per cent of the conductivity at 300 K", "their mean participation ratio at Γ", "per cent of the infrared intensity at Γ, by the Born charges of cells 3 and 6"], "by_wavenumber_per_cm": {"0 to 50": [18.7, 0.274, 51.5, 0.39, 3.7], "50 to 100": [25.6, 0.133, 33.8, 0.37, 8.7], "100 to 150": [15.5, 0.061, 9.2, 0.24, 11.3], "150 to 200": [12.7, 0.026, 3.2, 0.13, 11.8], "200 to 250": [6.8, 0.008, 0.5, 0.06, 5.4], "250 to 300": [6.3, 0.008, 0.4, 0.06, 15.8], "300 to 350": [5.0, 0.01, 0.4, 0.05, 17.0], "350 to 400": [6.1, 0.016, 0.7, 0.07, 20.1], "400 to 450": [3.1, 0.007, 0.2, 0.05, 6.3], "450 to 500": [0.2, 0.0, 0.0, 0.02, 0.0]}}, "run_times": ["r²SCAN+rVV10 relaxation, perturbation theory and Allen–Feldman sums in our DFT code, 4 runs (100 atoms): 843 to 1,054 s each on 16 vCPUs (AMD EPYC).", "r²SCAN+rVV10 relaxation, perturbation theory with a field and Allen–Feldman sums in our DFT code, 2 runs (100 atoms): 1,236 to 1,432 s each on 16 vCPUs (AMD EPYC)."]}